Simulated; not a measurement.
{"formula": "Ba2YIn2Bi4", "space_group": "C2/m", "property": "relaxed structure and formation energy", "method": {"name": "r²SCAN+rVV10", "program": "dft"}, "notes": ["The values with spin–orbit coupling rest on a further run, with no atom moved. All the others leave it out.", "The hull is built from a list of measured and predicted phases of these elements, in the same method. Most of those were relaxed by a learned potential and then loosely by DFT, which in a few left the potential's cell as it was.", "In our tests the cohesive energies of 22 transition metals missed by 0.4 eV per atom on average, and a compound carries its elements' errors in proportion.", "Without spin–orbit coupling, which lowers free atoms of Tl, Pb, Bi and Po, the cohesive energy is too high.", "The states at the Fermi level are averaged over about 0.1 eV.", "A label such as Bi1 counts that element's sites, in the structure's order.", "Our list of phases has no other structure of this formula, so none was compared."], "values": {"formation_energy_eV_per_atom": -0.768, "energy_above_hull_meV_per_atom": 44, "cohesive_energy_eV_per_atom": 3.47, "band_gap_eV": 0.0, "states_at_fermi_level_per_eV_per_atom": 0.31, "unenhanced_sommerfeld_coefficient_mJ_per_K2_per_mol_of_atoms": 0.74, "density_g_per_cm3": 7.59, "volume_Å3_per_atom": 34.76, "magnetic_order": "none", "formation_energy_with_spin_orbit_eV_per_atom": -0.76, "band_gap_with_spin_orbit_eV": 0.0, "states_at_fermi_level_with_spin_orbit_per_eV_per_atom": 0.34, "dimensions_of_bonding": 3, "is_polar": false, "nearest_neighbours_Å": {"In–Bi": 2.96, "Y–Bi": 3.19, "Ba–Bi": 3.6}, "neighbours": {"Ba": "7 Bi at 3.60 to 3.84 Å, 3 In (2 at 3.75 and 1 at 3.92 Å) and 1 Ba at 4.13 Å", "Y": "6 Bi (4 at 3.19 and 2 at 3.23 Å) and 4 In at 3.79 Å", "In": "4 Bi (1 at 2.96, 2 at 3.00 and 1 at 3.30 Å), 2 In at 3.67 Å, 3 Ba (2 at 3.75 and 1 at 3.92 Å) and 2 Y at 3.79 Å", "Bi1": "3 In (2 at 3.00 and 1 at 3.30 Å), 1 Y at 3.23 Å and 3 Ba (2 at 3.65 and 1 at 3.81 Å)", "Bi2": "1 In at 2.96 Å, 2 Y at 3.19 Å and 4 Ba (2 at 3.60 and 2 at 3.84 Å)"}, "shortest_distances_of_other_pairs_Å": {"Bi–Bi": 3.99}, "lowest_mixture_of_other_formulas": [{"formula": "BaIn2Bi2", "space_group": "P2_1/m", "share_of_atoms": 0.417, "formation_energy_eV_per_atom": -0.538, "structure_is_by_analogy": true}, {"formula": "Ba5In2Bi6", "space_group": "Pbam", "share_of_atoms": 0.361, "formation_energy_eV_per_atom": -0.927, "structure_is_by_analogy": true}, {"formula": "YBi", "space_group": "Fm-3m", "share_of_atoms": 0.222, "formation_energy_eV_per_atom": -1.141, "structure_is_from": "the Materials Project"}], "energy_above_that_mixture_meV_per_atom": 44}, "structure": {"cell": {"a": 17.402, "b": 4.729, "c": 8.24, "beta": 112.67}, "sites": [["Ba", "4i", 0.1285, 0, 0.6003], ["Y", "2a", 0, 0, 0], ["In", "4i", 0.3343, 0, 0.0243], ["Bi", "4i", 0.1995, 0, 0.2166], ["Bi", "4i", 0.4886, 0, 0.7317]], "relaxed_in": "r²SCAN+rVV10", "before_relaxation": {"source": "a calculated one from the Alexandria database", "space_group": "C2/m", "cell": {"a": 17.689, "b": 4.834, "c": 8.17, "beta": 112.36}, "sites": [["Ba", "4i", 0.1308, 0, 0.6106], ["Y", "2a", 0, 0, 0], ["In", "4i", 0.3368, 0, 0.0261], ["Bi", "4i", 0.1968, 0, 0.2184], ["Bi", "4i", 0.4836, 0, 0.7267]]}}, "notes_on_the_results": {"notes": ["DFT reaches this structure both by itself and after a learned potential has taken the relaxation's first steps. No distortion of lower symmetry was looked for, except any that an order of spins or orbitals brings, so the crystal may be unstable against one.", "The formation energy is relative to bcc Ba, hcp Y (ferromagnetic in r²SCAN+rVV10, unlike the real metal; the moments lower that metal by about 40 meV per Y atom), fcc In and rhombohedral Bi.", "No moments survive from a start with parallel spins."], "on_the_method": {"known_error": "On compounds with a large volume per atom in our tests, it missed measured formation enthalpies by 0.06 eV per atom and volumes by 1.7% on average. Its competing phases and elements may have used any of our builds. Put on one zero, their energies agreed within 0.13 meV per atom in nine of ten, but about one magnetic run in fifty ended in another state."}}, "run_times": {"relaxation_and_ground_state": ["The learned potential PET-MAD, first guess at the structure, which DFT may not use (9 atoms): 18 s on 4 vCPUs (AMD EPYC).", "r²SCAN+rVV10 single point, 3 runs (9 atoms): from 13 s (120 k-points, light settings) to 17 s (36 k-points, spin-polarised) on 4 vCPUs (AMD EPYC), summing to 47 s.", "r²SCAN+rVV10 single point, 2 runs (9 atoms): 9 s (120 k-points, spin-polarised, light settings) and 11 s (288 k-points) on 16 vCPUs (AMD EPYC).", "r²SCAN+rVV10 relaxation, 4 runs (9 atoms): from 12 s (48 k-points, 7 steps) to 23 s (135 k-points, 9 steps) on 16 vCPUs (AMD EPYC), summing to 75 s.", "r²SCAN+rVV10 single point with band energies (9 atoms, 160 k-points, bands at 204 k-points): 21 s on 16 vCPUs (AMD EPYC).", "r²SCAN+rVV10 single point with density of states (9 atoms, 72 k-points, 576-point k-mesh for the density of states): 10 s on 16 vCPUs (AMD EPYC).", "r²SCAN+rVV10+SOC single point with density of states (9 atoms, 72 k-points, 576-point k-mesh for the density of states): 47 s on 16 vCPUs (AMD EPYC).", "Together these used 50 vCPU-minutes."]}}